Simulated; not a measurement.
{"formula": "CeAmPo6", "space_group": "Amm2", "property": "magnetic ground state among collinear orders", "method": {"name": "r²SCAN+rVV10", "program": "dft", "known_error": "On compounds of Ce, Yb and the actinides in our tests, it told rightly whether a magnet has a net moment or is an antiferromagnet in 29 of 41, and gave moments to 30 of 43 that have no magnetic order."}, "notes": ["The moments are spins alone, and a site's is that within a sphere whose radius is about 0.4 of its atom's shortest bond.", "A label such as Po1 counts that element's sites, in the structure's order.", "The values with spin–orbit coupling rest on a further run, with no atom moved and the spins started along c. All the others leave it out. A small change in Ce's spin doesn't show that the coupling matters little.", "The polarisation is averaged over about 0.1 eV.", "One compound that might be among its lowest competing phases, Ce₁₀Po₁₉ (structure by analogy, space group P4_2/n, with 58 atoms in its primitive cell), went uncalculated, so the energy above the hull may be too low.", "Nearly all the compounds of Am and Po from which the hull is built are copies of like elements' compounds, so a missing competing phase is likelier than usual.", "r²SCAN leaves the 4f electron of trivalent Ce at the Fermi level, which can make an insulator a metal. A partly filled 4f shell has several states in r²SCAN, and a calculation can end in one that is up to 0.1 eV per atom above the lowest.", "A partly filled 5f shell has several states in r²SCAN, and a calculation can end in one that is up to 0.1 eV per atom above the lowest, with another gap and another ranking of the magnetic orders. In our tests, r²SCAN's volumes for metals with moments on americium ran from 4 to 15% too large. In our tests against measurement, r²SCAN bound trivalent americium too weakly, by about 0.8 eV for each Am atom, and tetravalent by 0.4. So it can make americium divalent where it really isn't.", "The moments on americium are the spins alone, without the orbital moment. In trivalent americium, the usual kind, the orbital moment cancels the spin, so americium may really have no moment.", "DFT can miss strong correlation in the 5f bands of americium, so the real states at the Fermi level may be quite different.", "r²SCAN+rVV10 can give a metal moments that are too large, or that the real one lacks, and can choose the wrong order.", "The moment on Ce is the spin alone, without the orbital moment, which opposes the spin and is usually larger."], "caution": "Some of these results are doubtful; see the notes after them.", "values": {"magnetic_order": "ferromagnetic", "kind_of_order_is_decided_in_this_method": false, "net_moment_μB_per_formula_unit": 6.94, "magnetisation_T": 0.29, "site_moments_μB": {"Ce": 0.93, "Am": 6.43, "Po1": -0.08, "Po2": -0.04, "Po3": -0.19, "Po4": -0.04, "Po5": -0.1, "Po6": -0.08}, "spin_polarisation_at_fermi_level_percent": 62, "with_spin_orbit": {"sizes_of_spin_moments_μB": {"Ce": 0.92, "Am": 6.26, "Po": {"from": 0.01, "to": 0.12}}, "net_spin_moment_μB_per_formula_unit": 7.09}, "without_it_on_the_same_k_points": {"sizes_of_spin_moments_μB": {"Ce": 0.94, "Am": 6.43, "Po": {"from": 0.01, "to": 0.21}}, "net_spin_moment_μB_per_formula_unit": 7.03}, "list_of_orders": [{"order": "spins opposed in none of the Am–Am pairs at 4.54 Å, all of the Am–Ce pairs at 5.33 Å and none at 9.36 Å", "energy_meV_per_magnetic_atom": -5.8}, {"order": "parallel spins", "energy_meV_per_magnetic_atom": 0}, {"order": "spins opposed in none of the Am–Am pairs at 4.54 Å, none of the Am–Ce pairs at 5.33 Å and all at 9.36 Å", "energy_meV_per_magnetic_atom": 1.5}, {"order": "spins opposed in all of the Am–Am pairs at 4.54 Å, half of the Am–Ce pairs at 5.33 Å and half at 9.36 Å", "energy_meV_per_magnetic_atom": 40}]}, "structure": {"cell": {"a": 4.543, "b": 4.542, "c": 26.622}, "sites": [["Ce", "2a", 0, 0, 0], ["Am", "2b", 0.5, 0, 0.34], ["Po", "2a", 0, 0, 0.2406], ["Po", "2a", 0, 0, 0.5978], ["Po", "2a", 0, 0, 0.8736], ["Po", "2b", 0.5, 0, 0.0982], ["Po", "2b", 0.5, 0, 0.4659], ["Po", "2b", 0.5, 0, 0.7414]], "relaxed_in": "r²SCAN+rVV10", "starting_structure": "a guess, made by putting other elements into another crystal's structure, with its cell estimated from like compounds, by learned potentials and a fit to DFT's volumes"}, "ground_state": {"method": "r²SCAN+rVV10", "program": "dft", "energy_above_hull_meV_per_atom": 13}, "notes_on_the_results": {"notes": ["By their coarse meshes of k-points, the list's energies can be several meV off.", "The magnetic order is undecided, since the lowest states are too close to rank with confidence. One of them has opposed spins and no net moment, and the values are for another.", "This is the lowest state found from nine collinear starts. The list's distances and energies, per Ce or Am atom, are from rougher runs with fewer k-points, on the structure relaxed from parallel spins. With the two compared states relaxed and with the full k-points, none of them lies lower. The list leaves out further states, from +7.7 up.", "Spin–orbit coupling takes the ground state's density of states at the Fermi level from 0.62 to 0.88 per eV per atom. So large a change may come from a sharp peak, and is then unreliable."]}}